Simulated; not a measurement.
{"property": "hyperfine couplings of a paramagnetic defect, as ESR and ENDOR would see them", "host": "4H-SiC", "formula": "SiC", "defect": "B on a site of Si next to Mg on a site of Si", "symbol": "B_Si–Mg_Si", "charge": -2, "spin_S": "1/2", "lies_on": "the quasi-cubic site of Si and the quasi-cubic site of Si", "method": "Every coupling is calculated by DFT, and not measured, in the plane-wave PAW program VASP 6.6.1 (a patched build), with the tensors as in Szász, Hornos, Marsman and Gali (Phys. Rev. B 88, 075202). Each is under its method's name: the screened hybrid HSE06; DD-PBE0, an unscreened hybrid with a share of 1/ε∞ = 0.151 of exact exchange (with ε∞ from r²SCAN in our DFT code); the meta-GGA r²SCAN; or the GGA PBEsol. With less exact exchange a trapped carrier tends to spread further. The cell has 160 sites, on r²SCAN's lattice from our DFT code, with the Γ point alone, a cutoff of 405 eV and the PAW files B, C, Mg_pv and Si_GW. The starting structure and the spin came from an earlier search over sites, shapes and spins, in r²SCAN and HSE06 in our DFT code. HSE06 relaxed it at that spin, aiming at forces under 0.05 eV/Å. Each method was then made self-consistent at that one structure and spin, from HSE06's orbitals. To show the one k-point's error, which is probably smaller in the hybrids, PBEsol was also run on a 2×2×2 Monkhorst–Pack mesh. The contact term includes VASP's perturbative term for the core's polarisation at B and C, which VASP finds with a GGA's potential in every method. It leaves out the frozen core's polarisation at Mg and Si. The calculation is scalar-relativistic, with no spin–orbit coupling, and so has no g shift and no orbital term. It has no vibrations either. Nuclear spins, moments and abundances are from EasySpin's table, after Stone (IAEA INDC(NDS)-0658 and 0650).", "lab_check": "For nuclei other than transition-metal guests' own, the method passed its check against 73 measured couplings of 45 centres: HSE06's median error in a coupling's size was 7%, with 65 within 30%. DD-PBE0's was 7%, r²SCAN's 10% and PBEsol's 19%. HSE06's median error in 16 measured quadrupole couplings' sizes was 8%, and 58 of 71 centres had the point group of their source's model. Signs weren't checked, and many of the measured values were read from abstracts or from others' tables. Another 8 measured centres have no finished calculation.", "known_error": "In tests in HSE06 on a few centres, the largest coupling of the atom with the most spin changed by up to 7% in a cell twice as large (5 centres, in SiC, AlN, Si₃N₄ and HfO₂), by up to 3% with a higher cutoff and finer grids (9 centres), and by under 1% when relaxed further (10). In the first two of those tests, weaker couplings changed by up to 11% and 6%. All of those were at the Γ point. For five more centres in smaller cells of InGaZnO₄, In₂O₃ and ZnO, three of them at a mean-value point, the higher cutoff and finer grids changed none by over 4%. In narrower gaps the spin reaches further, and the errors are larger: for Se⁺ in Si, in PBEsol, 512 sites on a mesh changed the nearest Si's coupling by about 20%, and a weaker one by over a factor of two. Each PAW file was tested on a few small radicals or free ions, against all-electron X2C in PySCF in the same functional, with the coupling's operator by our own code. Each isotope below has VASP's error in a for the worst test with s-like spin, and for the worst with pure p or d spin, whose a comes from polarisation alone, where there was such a test. Those errors are percentages of the all-electron HSE06 value, and a positive one lies on the side away from zero. With p or d spin, much of r²SCAN's and PBEsol's difference from HSE06 in a is this error in the core's treatment, so b and the atoms' spins compare the functionals more fairly. The field gradients weren't tested in that way. Quadrupole couplings of B, Zn, Ga, Ge and In may be somewhat off. Searching 61 defects again, with three times the random moves, found a lower state at 7 of their 183 stable charges (4%).", "definitions": "Couplings are for H = S·A·I, with the state's whole spin S, and include the sign of the isotope's magnetic moment. The isotropic part a is the contact term. The axial part b is half of the dipolar principal value of largest size, so an axial tensor has a + 2b along its axis and a − b across it. At g = 2, 28.0 MHz splits a line by 1 mT. Vzz is the electric field gradient's principal value of largest size, and η is |Vxx − Vyy|/|Vzz|. In the methods other than HSE06, b and Vzz are from the principal values whose axes lie nearest to HSE06's. An atom's spin is the net spin, in electrons, of all the space that is nearer to it than to any other atom, so a vacancy's is shared among its neighbours. The parts by angular momentum are those within its PAW sphere, which misses much of a diffuse orbital and can take in some of a neighbour's. Places are in Å from the defect's middle. They and the axes are in the Cartesian frame of the primitive cell below. A small v is a vacancy.", "structure_in_HSE06": {"in_words": "One Mg lies on a 4-fold site of Si, with 4 C at 2.07 to 2.20 Å. One B lies on a 4-fold site of Si, with 4 C at 1.67 to 1.78 Å. Those two atoms are 3.07 Å apart.", "atoms_as_element_x_y_z_spin": ["Mg 0.77 1.33 -0.02 0.06", "B -0.77 -1.33 0.02 -0.01", "C 0.65 -0.77 -0.66 0.58", "C -2.19 -0.48 -0.58 0.01", "C -0.75 -1.31 1.78 0.01", "C -0.75 -3.00 -0.58 0.08", "C -0.92 2.32 -0.69 0.04", "C 0.79 1.34 2.07 0.02", "C 2.49 2.32 -0.69 0.02"]}, "spin_on_all_atoms_by_element": {"HSE06": {"B": -0.01, "C": 0.9, "Mg": 0.06, "Si": 0.04}, "DD-PBE0": {"B": 0.0, "C": 0.89, "Mg": 0.06, "Si": 0.05}, "r²SCAN": {"B": -0.01, "C": 0.91, "Mg": 0.06, "Si": 0.04}, "PBEsol": {"B": 0.0, "C": 0.87, "Mg": 0.06, "Si": 0.07}, "PBEsol on the mesh": {"B": 0.01, "C": 0.86, "Mg": 0.06, "Si": 0.07}}, "isotopes": {"¹¹B": {"I": "3/2", "γ/2π_MHz/T": 13.663, "Q_barn": 0.04059, "natural_abundance_percent": 80.1, "tests_on_radicals": {"with s-like spin": {"all_electron_a_in_HSE06_MHz": 375, "VASP's_error_percent": {"HSE06": 1, "r²SCAN": 2, "PBEsol": 4}}, "with pure p spin": {"all_electron_a_in_HSE06_MHz": -22.0, "VASP's_error_percent": {"HSE06": 99, "r²SCAN": -81, "PBEsol": 5}}, "VASP's_error_in_b_in_HSE06_percent": 2}}, "²⁵Mg": {"I": "5/2", "γ/2π_MHz/T": -2.608, "Q_barn": 0.199, "natural_abundance_percent": 10.0, "tests_on_radicals": {"with s-like spin": {"all_electron_a_in_HSE06_MHz": -177, "VASP's_error_percent": {"HSE06": 0, "r²SCAN": -6, "PBEsol": 0}}, "VASP's_error_in_b_in_HSE06_percent": 1}}, "¹³C": {"I": "1/2", "γ/2π_MHz/T": 10.708, "natural_abundance_percent": 1.07, "tests_on_radicals": {"with s-like spin": {"all_electron_a_in_HSE06_MHz": 288, "VASP's_error_percent": {"HSE06": 1, "r²SCAN": 9, "PBEsol": 5}}, "with pure p spin": {"all_electron_a_in_HSE06_MHz": 83.2, "VASP's_error_percent": {"HSE06": 5, "r²SCAN": 40, "PBEsol": 19}}, "VASP's_error_in_b_in_HSE06_percent": 3}}, "²⁹Si": {"I": "1/2", "γ/2π_MHz/T": -8.465, "natural_abundance_percent": 4.6832, "tests_on_radicals": {"with s-like spin": {"all_electron_a_in_HSE06_MHz": -416, "VASP's_error_percent": {"HSE06": 1, "r²SCAN": -5, "PBEsol": 2}}, "with pure p spin": {"all_electron_a_in_HSE06_MHz": -145, "VASP's_error_percent": {"HSE06": 3, "r²SCAN": -15, "PBEsol": 8}}, "VASP's_error_in_b_in_HSE06_percent": -1}}}, "about_the_shells": "No symmetry was imposed on the runs. The approximate point group has those of the crystal's operations that keep the nearby atoms within 0.07 Å (0.2 Å in a flexible network, if its bonds match), and the main spins and their couplings within 15%, in HSE06 or on a mesh if one was run. Spins and tensors are averaged over it, since the supercell and its k-point often have less symmetry than the defect. Where they split like nuclei by more than that, the group found is too low. A shell is the nuclei of one element that lie about as far from the defect's middle and whose principal values match within about 5% of the largest, by symmetry or by chance. Its values are their mean, and its place, neighbours and axis are those of one of them. Only the defect's own atoms, those with the most spin and the most strongly coupled are given, and none that lies nearly as close to the defect's image in the next cell. The values are for one frozen structure, whose spin can be gathered on fewer atoms than ESR finds. A real centre that hops or tunnels between like distortions shows their average, and one on another of the host's sites may differ.", "approximate_point_group": "C1", "shells": [{"nucleus": "¹¹B", "count": 1, "role": "the defect's own", "place_Å": "-0.77 -1.33 0.02", "from_the_nearest_atom_with_the_most_spin_Å": 1.67, "neighbours": "4 C at 1.67 to 1.78 Å", "spin_on_each_atom": {"HSE06": -0.006, "DD-PBE0": -0.003, "r²SCAN": -0.01, "PBEsol": 0.004, "PBEsol on the mesh": 0.005}, "spin_in_its_sphere_in_HSE06": {"s": -0.004, "p": -0.009}, "isotropic_a_MHz": {"HSE06": -21.0, "DD-PBE0": -18.7, "r²SCAN": -23.3, "PBEsol": -13.5}, "core's_part_of_a_in_HSE06_MHz": 1.17, "axial_b_MHz": {"HSE06": 1.33, "DD-PBE0": 1.24, "r²SCAN": 1.27, "PBEsol": 1.09, "PBEsol on the mesh": 1.16}, "principal_values_in_HSE06_MHz": [-23.4, -21.2, -18.3], "quadrupole_coupling_eQVzz/h_MHz": {"HSE06": -0.5, "DD-PBE0": -0.52, "r²SCAN": -0.53, "PBEsol": -0.57, "PBEsol on the mesh": -0.58}, "η_in_HSE06": 0.8}, {"nucleus": "²⁵Mg", "count": 1, "role": "the defect's own", "place_Å": "0.77 1.33 -0.02", "from_the_nearest_atom_with_the_most_spin_Å": 2.2, "neighbours": "4 C at 2.07 to 2.20 Å", "spin_on_each_atom": {"HSE06": 0.063, "DD-PBE0": 0.061, "r²SCAN": 0.061, "PBEsol": 0.056, "PBEsol on the mesh": 0.059}, "spin_in_its_sphere_in_HSE06": {"p": 0.017, "d": 0.006}, "isotropic_a_MHz": {"HSE06": -0.4, "DD-PBE0": 0.35, "r²SCAN": -0.74, "PBEsol": 0.04, "PBEsol on the mesh": -1.34}, "axial_b_MHz": {"HSE06": -3.45, "DD-PBE0": -3.33, "r²SCAN": -3.44, "PBEsol": -3.02, "PBEsol on the mesh": -3.03}, "principal_values_in_HSE06_MHz": [-7.3, 3.07, 3.05], "axis_of_b_in_HSE06": "-0.06 0.96 0.28", "quadrupole_coupling_eQVzz/h_MHz": {"HSE06": 14.4, "DD-PBE0": 13.7, "r²SCAN": 13.8, "PBEsol": 11.9, "PBEsol on the mesh": 12.3}, "η_in_HSE06": 0.17}, {"nucleus": "¹³C", "count": 1, "role": "the one with the most spin in HSE06", "place_Å": "0.65 -0.77 -0.66", "neighbours": "1 B at 1.67 Å, 2 Si at 1.87 to 1.88 Å and 1 Mg at 2.20 Å", "spin_on_each_atom": {"HSE06": 0.584, "DD-PBE0": 0.55, "r²SCAN": 0.567, "PBEsol": 0.465, "PBEsol on the mesh": 0.477}, "spin_in_its_sphere_in_HSE06": {"s": 0.019, "p": 0.308}, "isotropic_a_MHz": {"HSE06": 58.2, "DD-PBE0": 50.2, "r²SCAN": 100, "PBEsol": 39.7, "PBEsol on the mesh": 40.1}, "core's_part_of_a_in_HSE06_MHz": -63.3, "axial_b_MHz": {"HSE06": 54.8, "DD-PBE0": 52.1, "r²SCAN": 55.1, "PBEsol": 43.6, "PBEsol on the mesh": 44.6}, "principal_values_in_HSE06_MHz": [168, 3.67, 3.09], "axis_of_b_in_HSE06": "-0.03 0.95 0.30"}, {"nucleus": "¹³C", "count": 1, "place_Å": "-0.75 -3.00 -0.58", "from_the_nearest_atom_with_the_most_spin_Å": 2.63, "neighbours": "1 B at 1.78 Å and 3 Si at 1.88 to 1.90 Å", "spin_on_each_atom": {"HSE06": 0.083, "DD-PBE0": 0.084, "r²SCAN": 0.085, "PBEsol": 0.086, "PBEsol on the mesh": 0.09}, "spin_in_its_sphere_in_HSE06": {"s": 0.009, "p": 0.046}, "isotropic_a_MHz": {"HSE06": 53.5, "DD-PBE0": 50.7, "r²SCAN": 57.4, "PBEsol": 45.2, "PBEsol on the mesh": 51.5}, "core's_part_of_a_in_HSE06_MHz": -8.25, "axial_b_MHz": {"HSE06": 8.28, "DD-PBE0": 8.48, "r²SCAN": 8.59, "PBEsol": 8.56, "PBEsol on the mesh": 8.71}, "principal_values_in_HSE06_MHz": [70.0, 45.3, 45.2], "axis_of_b_in_HSE06": "0.26 0.96 0.14"}, {"nucleus": "²⁹Si", "count": 1, "place_Å": "2.30 -1.33 0.02", "from_the_nearest_atom_with_the_most_spin_Å": 1.87, "neighbours": "4 C at 1.87 to 1.90 Å", "spin_on_each_atom": {"HSE06": 0.006, "DD-PBE0": 0.007, "r²SCAN": 0.003, "PBEsol": 0.011, "PBEsol on the mesh": 0.01}, "spin_in_its_sphere_in_HSE06": {"s": -0.004, "p": -0.007, "d": 0.011}, "isotropic_a_MHz": {"HSE06": 32.6, "DD-PBE0": 29.2, "r²SCAN": 30.6, "PBEsol": 22.3, "PBEsol on the mesh": 21.0}, "axial_b_MHz": {"HSE06": 0.77, "DD-PBE0": 0.63, "r²SCAN": 0.73, "PBEsol": 0.26, "PBEsol on the mesh": 0.18}, "principal_values_in_HSE06_MHz": [34.2, 32.3, 31.4], "axis_of_b_in_HSE06": "0.02 0.94 0.34"}, {"nucleus": "²⁹Si", "count": 1, "place_Å": "0.75 -0.47 -2.51", "from_the_nearest_atom_with_the_most_spin_Å": 1.88, "neighbours": "4 C at 1.87 to 1.91 Å", "spin_on_each_atom": {"HSE06": 0.011, "DD-PBE0": 0.012, "r²SCAN": 0.008, "PBEsol": 0.015, "PBEsol on the mesh": 0.015}, "spin_in_its_sphere_in_HSE06": {"s": -0.003, "p": -0.008, "d": 0.012}, "isotropic_a_MHz": {"HSE06": 30.1, "DD-PBE0": 26.8, "r²SCAN": 28.6, "PBEsol": 20.1, "PBEsol on the mesh": 20.4}, "axial_b_MHz": {"HSE06": 1.01, "DD-PBE0": 0.88, "r²SCAN": 0.97, "PBEsol": 0.63, "PBEsol on the mesh": 0.63}, "principal_values_in_HSE06_MHz": [32.1, 29.8, 28.3], "axis_of_b_in_HSE06": "-0.06 0.68 0.73"}, {"nucleus": "¹³C", "count": 1, "place_Å": "2.34 -3.10 -0.62", "from_the_nearest_atom_with_the_most_spin_Å": 2.88, "neighbours": "4 Si at 1.87 to 1.90 Å", "spin_on_each_atom": {"HSE06": 0.054, "DD-PBE0": 0.056, "r²SCAN": 0.056, "PBEsol": 0.06, "PBEsol on the mesh": 0.051}, "spin_in_its_sphere_in_HSE06": {"s": 0.003, "p": 0.033}, "isotropic_a_MHz": {"r²SCAN": 17.0, "PBEsol": 9.49, "PBEsol on the mesh": 13.4}, "core's_part_of_a_in_HSE06_MHz": -6.69, "axial_b_MHz": {"HSE06": 6.25, "DD-PBE0": 6.48, "r²SCAN": 6.61, "PBEsol": 6.79, "PBEsol on the mesh": 5.54}, "principal_values_in_HSE06_MHz": [26.1, 7.46, 7.26], "axis_of_b_in_HSE06": "-0.32 0.95 0.04"}, {"nucleus": "²⁹Si", "count": 1, "place_Å": "-2.27 -3.95 0.00", "from_the_nearest_atom_with_the_most_spin_Å": 4.36, "neighbours": "4 C at 1.87 to 1.90 Å", "spin_on_each_atom": {"HSE06": 0.013, "DD-PBE0": 0.013, "r²SCAN": 0.013, "PBEsol": 0.013, "PBEsol on the mesh": 0.014}, "spin_in_its_sphere_in_HSE06": {"s": 0.001, "p": 0.006, "d": 0.002}, "isotropic_a_MHz": {"DD-PBE0": -11.7, "r²SCAN": -12.7, "PBEsol": -11.2, "PBEsol on the mesh": -13.8}, "axial_b_MHz": {"HSE06": -2.56, "DD-PBE0": -2.55, "r²SCAN": -2.58, "PBEsol": -2.41, "PBEsol on the mesh": -2.44}, "principal_values_in_HSE06_MHz": [-17.1, -9.69, -9.25], "axis_of_b_in_HSE06": "0.85 0.32 -0.41"}], "agreement_between_methods": {"about": "Each is against HSE06. The overlap is 1 − Σ|s − s′|/Σ(|s| + |s′|) over all atoms, and is 1 where their spins are the same. The counts and the mean are over the shells above that have a principal value of 5 MHz or more in HSE06, and the mean is of the changes' sizes, in the principal value whose axis lies nearest to that of HSE06's largest.", "DD-PBE0": {"overlap_of_the_atoms'_spins": 0.96, "shells_with_the_same_sign_of_a": "7 of 8", "same_strongest_shell": true, "mean_change_in_the_largest_principal_value_percent": 8}, "r²SCAN": {"overlap_of_the_atoms'_spins": 0.97, "shells_with_the_same_sign_of_a": "8 of 8", "same_strongest_shell": true, "mean_change_in_the_largest_principal_value_percent": 10}, "PBEsol": {"overlap_of_the_atoms'_spins": 0.88, "shells_with_the_same_sign_of_a": "7 of 8", "same_strongest_shell": true, "mean_change_in_the_largest_principal_value_percent": 21}}, "host_crystal": {"space_group": "P6_3mc", "primitive_cell_Å": ["3.0779 0.0000 0.0000", "-1.5390 2.6655 0.0000", "0.0000 0.0000 10.0772"], "supercell_matrix": [[0, 4, 0], [2, -1, -1], [-5, -2, 0]], "nearest_image_Å": 12.3}, "run_times": ["a rough start in PBEsol or PBEsol+U, an HSE06 relaxation, and the couplings in HSE06 and then in the three other methods, and in PBEsol on a mesh, in VASP (160 atoms): 3,303 s on 16 vCPUs (AMD EPYC)."]}